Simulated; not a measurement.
{"formula": "AgRh(SO4)2", "space_group": "C2/m", "property": "Seebeck coefficient against doping and temperature", "of": {"carriers": "electrons"}, "method": {"name": "Boltzmann equation at a constant relaxation time, on r²SCAN's bands with spin–orbit coupling", "program": "The DFT code and BoltzTraP2 26.3.1", "known_error": "In our only tests with gaps over 1 eV in r²SCAN, on three oxides and TiCoSb, whose gaps reach 2.2 eV, it fell short of all 14 measured coefficients, typically by a third."}, "notes": ["BoltzTraP2 interpolated the bands from 371 k-points that symmetry leaves distinct, and misses further points near the edges by about 1 meV.", "Each mass is that of one parabolic band with as many electrons and the same conductivity or Seebeck coefficient.", "While one sign of carrier conducts, the coefficient depends on how the relaxation time changes with energy, and not on its length. The second set of values has scattering in proportion to the density of states, which in doped crystals missed measurements by more, nearly always falling short, and sometimes had the wrong sign.", "Doping only moves the Fermi level in the static crystal's bands, which is crude at 10²¹ per cm³. Phonon drag and polarons are left out, and whether the crystal can be so doped or so heated isn't calculated.", "The remaining notes are on the crystal's structure and ground state.", "r²SCAN puts Cu's and Ag's filled d levels too high, so such a compound's gap is typically 0.8 to 1.5 eV too narrow, and can close."], "caution": "Some of these results are doubtful; see the notes after them.", "structure": {"cell": {"a": 7.941, "b": 5.17, "c": 7.276, "beta": 93.01}, "sites": [["Ag", "2a", 0, 0, 0], ["Rh", "2c", 0, 0, 0.5], ["S", "4i", 0.3664, 0, 0.7134], ["O", "4i", 0.2534, 0, 0.5452], ["O", "4i", 0.2878, 0, 0.8874], ["O", "8j", 0.0211, 0.2646, 0.2943]], "relaxed_in": "r²SCAN", "starting_structure": "a calculated one from the Materials Project"}, "values": {"net_doping_per_cm3": [1e+18, 1e+19, 1e+20, 1e+21], "seebeck_coefficient_microvolt_per_K": {"300 K": [-704, -506, -310, -130], "600 K": [-776, -578, -380, -184], "900 K": [-798, -605, -406, -207]}, "seebeck_coefficient_with_scattering_by_density_of_states_microvolt_per_K": {"300 K": [-648, -450, -259, -109], "600 K": [-749, -551, -354, -169], "900 K": [-784, -592, -394, -199]}, "seebeck_coefficient_by_axis_microvolt_per_K": {"best conducting": {"300 K": [-715, -516, -320, -137], "600 K": [-781, -582, -384, -186], "900 K": [-801, -605, -407, -206]}, "second": {"300 K": [-648, -450, -252, -63], "600 K": [-734, -536, -339, -161], "900 K": [-799, -604, -407, -224]}, "third": {"300 K": [-665, -467, -270, -90], "600 K": [-753, -555, -357, -163], "900 K": [-695, -586, -388, -187]}}, "conductivity_over_relaxation_time_1e18_per_ohm_m_s": {"300 K": [0.014, 0.14, 1.4, 13], "600 K": [0.012, 0.12, 1.2, 12], "900 K": [0.011, 0.11, 1.1, 10]}, "conductivity_over_relaxation_time_by_axis_1e18_per_ohm_m_s": {"best conducting": {"300 K": [0.036, 0.36, 3.6, 35], "600 K": [0.033, 0.33, 3.3, 32], "900 K": [0.029, 0.29, 2.9, 28]}, "second": {"300 K": [0.0062, 0.062, 0.58, 3.5], "600 K": [0.0034, 0.034, 0.33, 2.6], "900 K": [0.0027, 0.027, 0.26, 2.4]}, "third": {"300 K": [0.0011, 0.011, 0.1, 0.69], "600 K": [0.00072, 0.0072, 0.071, 0.59], "900 K": [0.0006, 0.0058, 0.057, 0.5]}}, "undoped_seebeck_coefficient_microvolt_per_K": {"900 K": -155}, "undoped_seebeck_coefficient_with_scattering_by_density_of_states_microvolt_per_K": {"900 K": -49}, "undoped_seebeck_coefficient_by_axis_microvolt_per_K": {"best conducting": {"900 K": -366}, "second": {"900 K": 859}, "third": {"900 K": -623}}, "undoped_conductivity_over_relaxation_time_1e18_per_ohm_m_s": {"900 K": 0.001}, "undoped_conductivity_over_relaxation_time_by_axis_1e18_per_ohm_m_s": {"best conducting": {"900 K": 0.0024}, "second": {"900 K": 0.00057}, "third": {"900 K": 0.00016}}, "undoped_carriers_of_each_sign_per_cm3": {"900 K": 5.5e+16}, "fermi_level_above_the_conduction_band_bottom_eV": {"300 K": [-0.15, -0.09, -0.03, 0.05], "600 K": [-0.35, -0.23, -0.11, 0.03], "900 K": [-0.57, -0.39, -0.21, -0.02]}, "conductivity_mass_in_electron_masses": {"300 K": [2.0, 2.0, 2.0, 2.2], "600 K": [2.3, 2.3, 2.3, 2.4], "900 K": [2.6, 2.6, 2.6, 2.8]}, "seebeck_mass_in_electron_masses": {"300 K": [5.1, 5.1, 5.1, 5.0], "600 K": [4.5, 4.5, 4.4, 4.2], "900 K": [3.7, 3.7, 3.7, 3.4]}, "highest_power_factor_over_relaxation_time_1e10_W_per_m_K2_s": {"300 K": 23, "600 K": 39, "900 K": 44}, "doping_at_that_power_factor_per_cm3": {"300 K": 7e+20, "600 K": 1e+21, "900 K": 1e+21}, "seebeck_coefficient_at_that_power_factor_microvolt_per_K": {"300 K": -158, "600 K": -184, "900 K": -207}, "gap_of_these_bands_eV": 1.58}, "ground_state": {"method": "r²SCAN", "program": "dft", "energy_above_hull_meV_per_atom": 0, "magnetic_order": "none"}, "notes_on_the_results": {"notes": ["The bands have a gap of 1.58 eV, against a gap of 1.60 eV without spin–orbit coupling.", "Within 0.3 eV of their bottom, the conduction bands have minima at the zone-boundary point k = (0.5, 0.5, −0.5) (2 valleys) and at the zone-boundary point k = (0, 0, 0.5) (one valley, 0.12 eV higher). Here k is in the reciprocal axes of the conventional cell. Valleys with a barrier of under 15 meV between them count as one.", "The undoped values hang on the gap, and the coefficient above all on the assumption that electrons and holes have the same relaxation time. At 900 K they hold only for a perfect crystal, since a real one's defects can outnumber so few carriers. At 300 and 600 K the gap is too wide for the sums to give them.", "The values without an axis are for grains of all orientations side by side. In so low a symmetry the axes are the conductivity's principal ones, which are found anew at each doping and temperature. It can conduct under 5% as well along the third as it does at best, so the coefficient there is of little use.", "The highest power factor is sought among the dopings of 10¹⁷ to 10²¹ per cm³ that give the coefficient the carriers' own sign, and leave the Fermi level within 0.5 eV of the gap. At 600 and 900 K it is still rising at one of those limits."]}, "run_times": {"this_property": ["r²SCAN+SOC single point with band energies, 3 runs (12 atoms, 64 k-points): from 6 s (bands at 24 k-points) to 34 s (bands at 297 k-points) on 16 vCPUs (AMD EPYC), summing to 56 s.", "BoltzTraP2, band interpolation and Boltzmann transport (12 atoms, 8 bands, 371 irreducible k-points): 7 s on 4 vCPUs (Intel Xeon).", "BoltzTraP2, band interpolation and search for valleys (12 atoms, 8 bands, 371 irreducible k-points): 4 s on 4 vCPUs (Intel Xeon).", "Together these used 16 vCPU-minutes."]}}